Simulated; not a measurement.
{"formula": "TmCo5P3", "space_group": "Pnma", "property": "electric field gradients and quadrupole couplings", "method": {"name": "r²SCAN", "program": "our DFT code", "known_error": "In our tests on 74 crystals, none a known magnet or with a U, 83 quadrupole couplings lay typically 10% from the measured ones, but small ones can be far off, and in four salts with nearly degenerate d orbitals Fe's Mössbauer splittings were mostly 1.6 to 3 times too large."}, "notes": ["The gradients are for atoms at rest. Vzz is the tensor's principal value of largest size. A coupling is the size of eQVzz/h, for the isotope's tabulated quadrupole moment Q (Stone, IAEA, INDC(NDS)-0833, 2021). A site's number counts its element's sites in the structure's order.", "The gradients are those of the magnetic state, whose order, uneven filling of the orbitals or slight distortion can give a site a gradient or an asymmetry that the structure's symmetry forbids. Where it makes a site's atoms differ, the largest is given. An NQR line leaves out the hyperfine field of that order, which would split it.", "In our tests on five metals of lanthanides with 4f in the core, each relaxed in both codes, our DFT code's and VASP's gradients at atoms other than the lanthanide and Pt differed by up to a quarter, and small ones and their asymmetries by more.", "Any hyperfine field from the 4f moments of Tm is left out.", "The remaining notes are on the crystal's structure and ground state.", "Tm is calculated as trivalent, with its 4f electrons held in the core, so their moment and levels are left out. Its PAW file is pslibrary's, regenerated with an added f projector that was set by agreement with VASP.", "r²SCAN can give a metal moments that are too large, or that the real one lacks, and can choose the wrong order."], "caution": "Some of these results are doubtful; see the notes after them.", "structure": {"cell": {"a": 11.606, "b": 3.628, "c": 10.138}, "sites": [["Tm", "4c", 0.2021, 0.25, 0.0814], ["Co", "4c", 0.1758, 0.25, 0.779], ["Co", "4c", 0.1982, 0.25, 0.3829], ["Co", "4c", 0.4322, 0.25, 0.9669], ["Co", "4c", 0.4869, 0.25, 0.593], ["Co", "4c", 0.4922, 0.25, 0.2136], ["P", "4c", 0.1136, 0.25, 0.5808], ["P", "4c", 0.3673, 0.25, 0.7696], ["P", "4c", 0.3913, 0.25, 0.3984]], "relaxed_in": "r²SCAN", "starting_structure": "a calculated one from the Materials Project"}, "values": {"sites": {"Tm": {"Vzz_1e21_V_per_m2": null}, "Co1": {"Vzz_1e21_V_per_m2": 0.91, "asymmetry": 0.24, "Vzz_axis": "along a (towards a neighbouring P)", "isotope": "59Co", "quadrupole_coupling_size_MHz": 9.21, "highest_NQR_line_MHz": 1.96}, "Co2": {"Vzz_1e21_V_per_m2": 0.66, "asymmetry": 0.68, "Vzz_axis": "along b", "isotope": "59Co", "quadrupole_coupling_size_MHz": 6.72, "highest_NQR_line_MHz": 1.37}, "Co3": {"Vzz_1e21_V_per_m2": 1.5, "asymmetry": 0.92, "Vzz_axis": "along b", "isotope": "59Co", "quadrupole_coupling_size_MHz": 15.2, "highest_NQR_line_MHz": 2.96}, "Co4": {"Vzz_1e21_V_per_m2": -1.99, "asymmetry": 0.45, "Vzz_axis": "at 42° to its shortest bond (to P)", "isotope": "59Co", "quadrupole_coupling_size_MHz": 20.2, "highest_NQR_line_MHz": 4.24}, "Co5": {"Vzz_1e21_V_per_m2": -2.68, "asymmetry": 0.42, "Vzz_axis": "at 24° to its shortest bond (to P)", "isotope": "59Co", "quadrupole_coupling_size_MHz": 27.2, "highest_NQR_line_MHz": 5.72}, "P1": {"Vzz_1e21_V_per_m2": -3.11, "asymmetry": 0.02}, "P2": {"Vzz_1e21_V_per_m2": -2.21, "asymmetry": 0.33}, "P3": {"Vzz_1e21_V_per_m2": -0.33, "asymmetry": 0.7}}}, "ground_state": {"method": "r²SCAN", "program": "our DFT code", "energy_above_hull_meV_per_atom": 0, "magnetic_order_without_4f_moments": "antiferromagnetic", "kind_of_order_is_decided_in_this_method": false}, "notes_on_the_results": {"notes": ["In 10²¹ V/m², Vzz comes out as −4.07 (asymmetry 0.95) at Tm. That isn't given as a value, since the 4f electrons are frozen as a round shell, which leaves out their own gradient.", "By Löwdin's projections, Co3's d orbitals hold 8.04 electrons, and dxy + dx²−y² − (dxz + dyz)/2 − dz² is +0.06, with z along the axis of Vzz; Co4's d orbitals hold 8.00 electrons, and dxy + dx²−y² − (dxz + dyz)/2 − dz² is −0.03, with z along the axis of Vzz; Co5's d orbitals hold 7.89 electrons, and dxy + dx²−y² − (dxz + dyz)/2 − dz² is −0.02, with z along the axis of Vzz. These counts move charge from anions to cations, so they compare only between sites with like neighbours, and to about 0.03 electron. A positive imbalance makes Vzz more positive, but uneven p orbitals, which aren't counted, often outweigh it.", "At P1, P2 and P3, a coarser mesh of k-points may change the gradient by up to a quarter, or by 0.04 × 10²¹ V/m² where it is small.", "Where the asymmetry is near 1, Vzz's sign and axis say little.", "The remaining notes are on the crystal's structure and ground state.", "The magnetic order is undecided, since the lowest states are too close to rank with confidence."]}, "run_times": {"this_property": ["Our DFT code, r²SCAN single point with electric field gradients, 2 runs (36 atoms, spin-polarised): 5.7 min (120 k-points) and 13 min (240 k-points) on 16 vCPUs (Intel Xeon).", "Our DFT code, r²SCAN single point (36 atoms, 240 k-points, spin-polarised): 13 min on 16 vCPUs (Intel Xeon).", "Together these used 8.5 vCPU-hours."]}}